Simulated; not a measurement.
{"formula": "KMo3O9", "space_group": "C2/m", "property": "each d shell's own U and V, and the gap and moments with them", "method": {"name": "linear response for U and V, starting from the crystal as relaxed in r²SCAN+U (U = 2.7 eV on Mo)", "program": "dft", "settings": {"element": "Mo"}, "run_in": "PBEsol+U+V", "as_run": ["The DFT code calculated U and V by linear response in PBEsol, in the ground state's magnetic order and with no atom moved, and repeated that until they were self-consistent."], "by_quantity": ["band gap, spin moment of Mo: PBEsol with its own U and V"], "in_general": "U, the repulsion within a d shell, and V, that with the ligands' p shells, come from their occupations' response to shifted levels, self-consistently in PBEsol, on the ground state's structure and magnetic order. A U belongs to its functional and orbitals, here the 2+ ions'. Gaps missed measured ones by 0.7 eV on average. A 3d oxide's valence top can be falsely O p, as in LiCoO₂. The DFT code calculates the states, their responses and each U and V. Our own scripts take means, gaps and orbitals' shares from its outputs, and the middle of any V that it gives only as a range.", "caveats": ["U and V are calculated, but the orbitals on which they act were chosen here partly for giving gaps nearer to some measured ones, perhaps including this crystal's."]}, "notes": ["The DFT code calculated U and V by linear response in PBEsol, in the ground state's magnetic order and with no atom moved, and repeated that until they were self-consistent."], "structure": {"cell": {"a": 14.634, "b": 7.666, "c": 6.409, "beta": 92.4}, "sites": [["K", "4i", 0.1909, 0, 0.8391], ["Mo", "4i", 0.3768, 0, 0.3616], ["Mo", "8j", 0.0604, 0.2399, 0.2665], ["O", "4g", 0, 0.2442, 0], ["O", "4i", 0.0374, 0, 0.2942], ["O", "4i", 0.2763, 0, 0.4856], ["O", "4i", 0.3481, 0, 0.102], ["O", "4i", 0.4609, 0, 0.6943], ["O", "8j", 0.0826, 0.2634, 0.5861], ["O", "8j", 0.1702, 0.2348, 0.1993]], "relaxed_in": "r²SCAN+U (U = 2.7 eV on Mo)", "starting_structure": "a measured one from the Crystallography Open Database"}, "values": {"mean_U_by_linear_response_in_eV": 4.79, "mean_V_to_the_ligands_by_linear_response_in_eV": 1.23, "band_gap_by_PBEsol+U+V_in_eV": 1.06, "largest_moment_of_an_atom_by_PBEsol+U+V_in_μB": 0.18, "d_share_of_the_valence-band_top_by_PBEsol+U+V_in_%": 67}, "notes_on_the_results": {"notes": ["U: Mo1 4.08 and Mo2 5.15 eV. V: Mo–O 1.52 eV at 1.68 Å and 0.59 to 0.65 eV at 2.42 Å, with 0.96 to 1.60 eV at lengths between.", "Raising the d levels of one Mo atom drives electrons out of its shell at 0.502 per eV with the potential held, and at 0.159 once the other electrons have responded, on average over the Mo atoms. U is roughly the difference of those two rates' reciprocals.", "Occupations of the natural d orbitals, out of 1: Mo1, 3.89 electrons, 0.43, 0.41, 0.37 × 3 of each spin; Mo2, 3.86 electrons, majority 0.67, 0.41, 0.35 × 3 and minority 0.40, 0.34 × 3, 0.30.", "Band gap: U and V give 1.06 eV, the same U alone gives 0.78 eV, and plain PBEsol gives 0.71 eV.", "Moments within atomic spheres, with U and V, with the same U alone and with neither, in turn: Mo2 0.18, 0.22 and 0.00 μB.", "Within 0.3 eV of the k-mesh's band edges, the valence band is 67% Mo d and 31% O p, and the conduction band 59% Mo d and 39% O p. Here d is counted on the 2+ ions' orbitals."]}, "run_times": {"this_calculation": ["PBEsol+U+V self-consistent Hubbard parameters by DFPT with ground states and bands (26 atoms, 6 k-points, 6-point q-mesh, spin-polarised): 10 min on 32 vCPUs (AMD EPYC)."]}}